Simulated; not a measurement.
{"subject": "Diffusion of one Bi adatom on monolayer 1T-PtS₂", "series": ["Adatoms on monolayer 1T-PtS₂, in which the adatom changes", "Bi adatoms on free-standing monolayers, in which the monolayer changes"], "substrate": "The cell has Pt₁₆S₃₂ and one adatom, in 14.09 × 14.09 Å at 60°, and is 18.0 Å high. The sheet is free-standing, with no atom held, and its unstrained r²SCAN+rVV10 lattice constant is 3.523 Å. The clean slab was relaxed in each semilocal method, also from one random shake, which found nothing lower by over 0.02 eV.", "method": {"r²SCAN+rVV10": "Plane-wave PAW in the DFT code, with a cutoff of 570 eV (the middle of a smooth one), 2 × 2 k-points centred on Γ, Gaussian smearing of 0.01 eV extrapolated to zero, and a dipole correction. Spin is collinear, with a free moment. Each site and saddle is converged to 0.03 eV/Å on DFT's own forces, and each saddle's DFT curvature along its path is negative or nearly zero, unless a doubt says otherwise. Forces had an SCF tolerance of 1e-6 eV an atom, which is looser than the default. Each energy had the default, and the program's search for lower electronic states. Its search took in a site that another search had found, and that proved lower in this method.", "rev-vdW-DF2": "Converged in the same way at its own lattice constant (+0.8%), with a cutoff of 420 eV. It had a search of its own, from r²SCAN+rVV10's paths. Its search took in a site that another search had found, and that proved lower in this method.", "PBEsol": "Converged in the same way at its own lattice constant (+0.3%), with a cutoff of 420 eV. r²SCAN+rVV10's points didn't give its barriers, so it had a search of its own, from those paths.", "HSE06+D3(BJ)": "Single points on r²SCAN+rVV10's structures, at 420 eV, with the search for lower electronic states. D3 has its published weights, under which its coefficients can jump along a path, so the barriers are HSE06's without it. Only each route's highest saddle was repeated.", "search": "The learned potential PET-MAD-S v1.6.0, corrected to this case's 139 r²SCAN+rVV10 points, proposed the structures. From 8 unlike places it found 3 sites and traced 7 paths between sites. Exchange with the surface's atoms isn't covered. Every energy here is DFT's, but which sites a saddle joins, and the stability of each point in other directions, rest on that corrected potential.", "left_out": "The energies have no zero-point or thermal part, and no spin–orbit coupling. The cell is neutral, and the surface has no defects but those named."}, "known_errors": ["Against 87 measured barriers on flat faces, mostly of metals, r²SCAN+rVV10's median error is 26% (0.08 eV), more often too high than too low, which misses our mark of 20%. Between cases that share an adatom or a substrate and differ by over 0.1 eV, it has the right order in 169 of 186 pairs, with a mean error of 47% of the mean difference. The measurements have errors too, and those of different laboratories sometimes differ severalfold. Only 9 of them aren't on metals (Ge(001), Si(001), TiO2(110), graphene), and there the median error is 31% (0.09 eV), or 26% in PBEsol.", "Against 26 measured adsorption energies of metal atoms, nearly all on metals, r²SCAN+rVV10's median error is 26% (0.53 eV; always guessing the measured median gives 15%), and it binds too strongly in 21. That misses our mark of 10%.", "A harder search from other starts, begun on another potential, was made for 10 random cases of this sort. It changed 1 of 8 barriers by over 0.03 eV (+0.03 eV), and 1 more had a value in only one of the searches. Rearranged structures are only met by chance, and it met one over 0.1 eV below the usual search's lowest in none of those cases. In one its lowest site was 0.4 eV (15%) higher.", "In 5 random cases on sheets, a wider cell changed barriers by a mean of 0.01 eV (2% of their mean size) and at most 0.02 eV, and adsorption energies by a mean of 0.03 eV (1% of their mean size) and at most 0.08 eV. In 1 case the larger cell gave no barrier."], "meanings": "An adsorption energy is from the clean slab and the free atom, and is negative where the atom binds. A barrier for hopping is the highest saddle on the lowest route that was found from the adatom's lowest site to a copy of it, less that site's energy. A structure counts as rearranged, and not as a site, if an atom of the slab has left its place, or if the adatom lies over 2 Å below where it would touch the slab from above (by covalent radii).", "energies_eV": {"barrier for hopping, in the easiest direction": {"rev-vdW-DF2": 0.549, "PBEsol": 0.584}, "adsorption energy": {"r²SCAN+rVV10": -0.692, "rev-vdW-DF2": -1.056, "PBEsol": -1.131, "HSE06+D3(BJ)": -1.073}}, "not_found": ["r²SCAN+rVV10 has no barrier for hopping in the easiest direction, as it didn't converge on a saddle at the top of the path."], "agreement_between_methods": ["The barrier for hopping spans 0.035 eV among these 2 methods, or 6% of their mean size.", "The adsorption energy spans 0.439 eV among these 4 methods, or 44% of their mean size.", "They agree on the sign of each energy that more than one of them gives."], "rates_per_second": {"about": "At 25, 100, 250 and 400 °C, for crossing one copy of that saddle from the site that its barrier counts from, by transition-state theory with no tunnelling or recrossing. The prefactors haven't been checked against measurements, and an error of 0.1 eV in a barrier changes a rate 49-fold at 25 °C and 5.6-fold at 400 °C.", "hopping, in the easiest direction": {"prefactor": "6.2e12, 7.8e12, 1.1e13, 1.4e13 (assumed to be kT/h, so these rates may be tenfold off or more)", "rev-vdW-DF2": "3.3e3, 3.0e5, 5.6e7, 1.1e9", "PBEsol": "8.3e2, 1.0e5, 2.6e7, 6.0e8", "fastest_over_slowest": "3.9, 3, 2.2, 1.8"}}, "sites_and_saddles_in_r²SCAN+rVV10": {"lowest site": {"nearest_neighbours_A": "1 S at 2.50, 1 Pt at 2.71", "height_over_the_clean_slab's_outermost_atom_A": 1.5, "most_displaced_atom_of_the_slab": "S, by 1.03 Å, with its neighbours 2 Pt at 2.39, 1 Bi at 2.50 Å", "adatom's_Hirshfeld_moment_muB": 0.61, "cell's_moment_muB": 1.0, "highest_filled_and_lowest_empty_level_at_the_sampled_k_points_from_the_vacuum_eV": {"r²SCAN+rVV10": [-5.43, -4.75], "HSE06+D3(BJ)": [-5.56, -4.52]}, "atoms_around_the_adatom_A": "Bi 0.00 0.00 0.00; S 1.99 1.15 -0.98; Pt -0.70 -0.40 -2.59; S -2.50 0.66 -1.48; S -0.68 -2.50 -1.48; Pt 1.30 2.78 -2.58; Pt 3.06 -0.26 -2.58; S -0.54 3.78 -1.40; S 3.00 -2.36 -1.40; S -0.45 1.64 -3.73; S 1.20 -1.21 -3.73"}, "other site 1": {"energy_over_the_lowest_site_eV": 0.15, "place": "the site above a chalcogen of the lower plane", "nearest_neighbours_A": "2 S at 3.04, 1 S at 3.05", "height_over_the_clean_slab's_outermost_atom_A": 2.32, "most_displaced_atom_of_the_slab": "S, by 0.05 Å", "adatom's_Bader_charge_e": 0.4, "adatom's_Hirshfeld_moment_muB": 1.94, "cell's_moment_muB": 3.0, "highest_filled_and_lowest_empty_level_at_the_sampled_k_points_from_the_vacuum_eV": {"r²SCAN+rVV10": [-5.19, -4.68]}, "atoms_around_the_adatom_A": "Bi 0.00 0.00 0.00; S 0.00 2.02 -2.28; S 1.75 -1.01 -2.28; S -1.75 -1.01 -2.28; Pt 1.76 1.02 -3.55; Pt -1.77 1.02 -3.55; Pt 0.00 -2.04 -3.55"}, "other site 2": {"energy_over_the_lowest_site_eV": 0.207, "place": "0.9 Å from the site above S", "nearest_neighbours_A": "1 S at 2.50", "height_over_the_clean_slab's_outermost_atom_A": 2.36, "most_displaced_atom_of_the_slab": "S, by 0.07 Å", "adatom's_Bader_charge_e": 0.41, "adatom's_Hirshfeld_moment_muB": 1.11, "cell's_moment_muB": 1.0, "highest_filled_and_lowest_empty_level_at_the_sampled_k_points_from_the_vacuum_eV": {"r²SCAN+rVV10": [-4.76, -4.49]}, "atoms_around_the_adatom_A": "Bi 0.00 0.00 0.00; S 0.00 0.80 -2.37; S 1.77 -2.17 -2.34; S -1.77 -2.17 -2.34; Pt 1.78 -0.16 -3.61; Pt -1.78 -0.16 -3.61"}}, "in_the_other_searches": {"rev-vdW-DF2": {"lowest site": {"nearest_neighbours_A": "1 S at 2.53, 1 Pt at 2.73", "size_of_the_adatom's_moment_muB": 0.54}, "saddle of the easiest hop": {"place": "0.8 Å from the site above Pt", "nearest_neighbours_A": "1 S at 2.58, 1 S at 2.63, 1 Pt at 3.12", "size_of_the_adatom's_moment_muB": 0.11}}, "PBEsol": {"lowest site": {"nearest_neighbours_A": "1 S at 2.51, 1 Pt at 2.70", "size_of_the_adatom's_moment_muB": 0.53}, "saddle of the easiest hop": {"place": "0.8 Å from the site above Pt", "nearest_neighbours_A": "1 S at 2.55, 1 S at 2.61, 1 Pt at 3.04", "size_of_the_adatom's_moment_muB": 0.1}}}, "clean_surface": {"band_edges_on_a_Γ_centred_3x3_mesh_from_the_vacuum_eV": {"r²SCAN+rVV10": [-6.68, -4.6], "HSE06+D3(BJ)": [-7.04, -4.33]}, "the_same_at_the_k_points_of_the_adatom's_runs,_which_can_miss_the_edges": {"r²SCAN+rVV10": [-6.68, -4.6], "HSE06+D3(BJ)": [-7.08, -4.33]}}, "free_atom": {"moment_muB": {"r²SCAN+rVV10": 3.0, "rev-vdW-DF2": 3.0, "PBEsol": 3.0, "HSE06+D3(BJ)": 3.0}}, "run_times": ["r²SCAN+rVV10 scan of a sheet's lattice constant in the DFT code (3 atoms): 19 s on 8 vCPUs (AMD EPYC).", "r²SCAN+rVV10 relaxation of a clean slab (48 atoms): 124 s on 16 vCPUs (AMD EPYC).", "search for sites and paths on the learned potential PET-MAD-S v1.6.0 (49 atoms): 35 s on 8 vCPUs (Intel Xeon).", "r²SCAN+rVV10 single points that steer the search in the DFT code, 8 runs (49 atoms): 13 to 25 s each on one H100.", "search for sites and paths on the learned potential PET-MAD-S v1.6.0, corrected to the DFT points so far, 31 runs (49 atoms): 49 to 2,062 s each on 8 vCPUs (AMD EPYC, Intel Xeon).", "r²SCAN+rVV10 points that settle a minimum, and its search for lower states, in the DFT code, 5 runs (49 atoms): 39 to 89 s each on one H100.", "r²SCAN+rVV10 points that settle a saddle, and its search for lower states, in the DFT code, 11 runs (49 atoms): 38 to 249 s each on one H100.", "r²SCAN+rVV10 single point of a clean slab, with the search for lower states, in the DFT code (48 atoms): 245 s on 16 vCPUs (AMD EPYC 9755).", "r²SCAN+rVV10 states of a free atom in the DFT code (1 atoms): 66 s on 8 vCPUs (AMD EPYC).", "r²SCAN+rVV10 single point of a clean slab, for its band edges, in the DFT code (48 atoms): 8 s on one H100.", "rev-vdW-DF2 scan of a sheet's lattice constant in the DFT code (3 atoms): 51 s on 8 vCPUs (Intel Xeon).", "rev-vdW-DF2 relaxation of a clean slab, 2 runs (48 atoms): 15 to 245 s each on 16 vCPUs (Intel Xeon).", "rev-vdW-DF2 single point of a clean slab, with the search for lower states, in the DFT code (48 atoms): 75 s on 16 vCPUs (AMD EPYC 9755).", "rev-vdW-DF2 states of a free atom in the DFT code (1 atoms): 22 s on 8 vCPUs (AMD EPYC).", "rev-vdW-DF2 points that settle a minimum, and its search for lower states, in the DFT code, 7 runs (49 atoms): 26 to 60 s each on one H100.", "rev-vdW-DF2 single points that steer the search in the DFT code, 10 runs (49 atoms): 11 to 43 s each on one H100.", "rev-vdW-DF2 points that settle a saddle, and its search for lower states, in the DFT code, 9 runs (49 atoms): 32 to 268 s each on one H100.", "PBEsol scan of a sheet's lattice constant in the DFT code (3 atoms): 34 s on 8 vCPUs (Intel Xeon).", "PBEsol relaxation of a clean slab, 2 runs (48 atoms): 13 to 53 s each on 16 vCPUs (AMD EPYC, Intel Xeon).", "PBEsol single point of a clean slab, with the search for lower states, in the DFT code (48 atoms): 61 s on 16 vCPUs (AMD EPYC 9755).", "PBEsol states of a free atom in the DFT code (1 atoms): 13 s on 8 vCPUs (AMD EPYC).", "PBEsol points that settle a minimum, and its search for lower states, in the DFT code, 5 runs (49 atoms): 28 to 74 s each on one H100.", "PBEsol single points that steer the search in the DFT code, 13 runs (49 atoms): 10 to 26 s each on one H100.", "PBEsol points that settle a saddle, and its search for lower states, in the DFT code, 3 runs (49 atoms): 33 to 63 s each on one H100.", "HSE06+D3(BJ) single point of a clean slab, with the search for lower states, in the DFT code (48 atoms): 33 s on one H100.", "HSE06+D3(BJ) states of a free atom in the DFT code (1 atoms): 27 s on 8 vCPUs (AMD EPYC).", "HSE06+D3(BJ) single point of a clean slab, for its band edges, in the DFT code (48 atoms): 9 s on one H100.", "HSE06+D3(BJ) single points, with the search for lower states, in the DFT code, 2 runs (49 atoms): 26 to 48 s each on one H100."]}